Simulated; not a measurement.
{"formula": "YAg2Al3", "space_group": "P6/mmm", "property": "electric field gradients and quadrupole couplings", "method": {"name": "r²SCAN", "program": "dft", "known_error": "In our tests on 74 crystals, 83 quadrupole couplings of various elements lay typically 10% from the measured ones, and within 25% four times in five, though small ones can be far off."}, "notes": ["The gradients are for atoms at rest. Vzz is the tensor's principal value of largest size. A coupling is the size of eQVzz/h, for the isotope's tabulated quadrupole moment Q (Stone, IAEA, INDC(NDS)-0833, 2021)."], "caution": "Some of these results are doubtful; see the notes after them.", "structure": {"cell": {"a": 5.453, "c": 4.343}, "sites": [["Y", "1a", 0, 0, 0], ["Ag", "2c", "1/3", "2/3", 0], ["Al", "3g", 0.5, 0, 0.5]], "relaxed_in": "r²SCAN", "starting_structure": "a guess, made by putting other elements into another crystal's structure, and relaxing or resizing it with learned potentials"}, "values": {"sites": {"Y": {"Vzz_1e21_V_per_m2": 3.89, "asymmetry": 0.0}, "Ag": {"Vzz_1e21_V_per_m2": -3.68, "asymmetry": 0.0}, "Al": {"Vzz_1e21_V_per_m2": -0.36, "asymmetry": 0.66, "Vzz_axis": "along c", "isotope": "27Al", "quadrupole_coupling_size_MHz": 1.29, "highest_NQR_line_MHz": 0.362}}}, "ground_state": {"method": "r²SCAN", "program": "dft", "energy_above_hull_meV_per_atom": 0, "magnetic_order": "none"}, "notes_on_the_results": {"notes": ["By Löwdin's projections, Al's p orbital along the axis of Vzz holds 0.99 electrons, and the two across it 0.82 each on average. These counts move charge from anions to cations, so they compare only between sites with like neighbours, and to about 0.03 electron. In our tests an imbalance of under 0.2 electron followed the gradient poorly.", "At Y and Ag, a coarser mesh of k-points may change the gradient by up to a quarter, or by 0.04 × 10²¹ V/m² where it is small."]}, "run_times": {"this_property": ["r²SCAN single point with electric field gradients, 2 runs (6 atoms): 12 s (2,160 k-points) and 16 s (4,275 k-points) on 4 vCPUs (AMD EPYC).", "r²SCAN single point (6 atoms, 972 k-points): 11 s on 4 vCPUs (AMD EPYC).", "Together these used 2.6 vCPU-minutes."]}}